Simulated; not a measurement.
{"formula": "Hf4Fe3Ni", "space_group": "Pmmm", "property": "relaxed structure and formation energy", "method": {"name": "r²SCAN", "program": "our DFT code", "known_error": "On magnetic metals in our tests, it missed measured formation enthalpies by 0.08 eV per atom and volumes by 2% on average. Its competing phases and elements may have used any of our builds. Put on one zero, their energies agreed within 0.13 meV per atom in nine of ten, but about one magnetic run in fifty ended in another state."}, "notes": ["A learned potential took the relaxation's first steps, and DFT finished it. No distortion of lower symmetry was looked for, except any that an order of spins or orbitals brings, so the crystal may be unstable against one.", "The values with spin–orbit coupling rest on a further run, with no atom moved and the spins started along c. All the others leave it out. In our tests on six compounds, our DFT code and VASP differed by 0.01 eV per atom on average in the coupling's effect on the formation energy.", "The hull is built from a list of measured and predicted phases of these elements, in the same method. Most of those were relaxed by a learned potential and then loosely by DFT, which in a few left the potential's cell as it was.", "In our tests the cohesive energies of 22 transition metals missed by 0.4 eV per atom on average, and a compound carries its elements' errors in proportion.", "The states at the Fermi level are averaged over about 0.1 eV.", "A label such as Hf1 counts that element's sites, in the structure's order.", "Our list of phases has no other structure of this formula, so none was compared.", "r²SCAN puts the magnetic metals Cr, Fe and Co too low in energy beside many of their compounds, so one that has been made can seem unstable, most of all where that element is among its competing phases. In our tests, the formation energies of CoSb, Co₂P, Zr₂Co, HfCo₂, FeGe, FeSi and Cr₃Si lay about 0.1 to 0.2 eV per atom above measured ones, but those of Pt's alloys with Cr or Fe (CrPt₃, FePt, FePt₃ and Fe₃Pt) lay about as far below.", "r²SCAN can give a metal moments that are too large, or that the real one lacks, and can choose the wrong order."], "values": {"formation_energy_eV_per_atom": -0.198, "energy_above_hull_meV_per_atom": 71, "cohesive_energy_eV_per_atom": 5.71, "band_gap_eV": 0.0, "states_at_fermi_level_per_eV_per_atom": 0.48, "unenhanced_sommerfeld_coefficient_mJ_per_K2_per_mol_of_atoms": 1.14, "density_g_per_cm3": 12.47, "volume_Å3_per_atom": 15.65, "magnetic_order": "ferromagnetic", "kind_of_order_is_decided_in_this_method": true, "net_moment_μB_per_formula_unit": 1.87, "formation_energy_with_spin_orbit_eV_per_atom": -0.21, "band_gap_with_spin_orbit_eV": 0.0, "states_at_fermi_level_with_spin_orbit_per_eV_per_atom": 0.5, "dimensions_of_bonding": 3, "is_polar": false, "nearest_neighbours_Å": {"Hf–Fe": 2.69, "Hf–Ni": 2.73}, "neighbours": {"Hf1": "8 Fe (4 at 2.73 and 4 at 2.74 Å) and 6 Hf (4 at 3.12 and 2 at 3.16 Å)", "Hf2": "4 Fe at 2.71 Å, 4 Ni at 2.73 Å and 6 Hf (2 at 3.16 and 4 at 3.18 Å)", "Hf3": "6 Fe (2 at 2.69 and 4 at 2.73 Å), 2 Ni at 2.76 Å and 6 Hf (2 at 3.12, 2 at 3.16 and 2 at 3.18 Å)", "Fe1": "8 Hf (4 at 2.69 and 4 at 2.73 Å) and 6 Fe at 3.16 Å", "Fe2": "8 Hf (2 at 2.71, 4 at 2.73 and 2 at 2.74 Å), 2 Ni at 3.13 Å and 4 Fe at 3.16 Å", "Ni": "8 Hf (4 at 2.73 and 4 at 2.76 Å), 4 Fe at 3.13 Å and 2 Ni at 3.16 Å"}, "lowest_mixture_of_other_formulas": [{"formula": "HfFe2", "space_group": "Fd-3m", "share_of_atoms": 0.562, "formation_energy_eV_per_atom": -0.256, "structure_is_from": "the Materials Project"}, {"formula": "HfNi", "space_group": "Cmcm", "share_of_atoms": 0.25, "formation_energy_eV_per_atom": -0.5, "structure_is_from": "the Materials Project"}, {"formula": "Hf", "share_of_atoms": 0.188}], "energy_above_that_mixture_meV_per_atom": 71}, "structure": {"cell": {"a": 3.162, "b": 4.456, "c": 8.884}, "sites": [["Hf", "1a", 0, 0, 0], ["Hf", "1c", 0, 0, 0.5], ["Hf", "2r", 0, 0.5, 0.2451], ["Fe", "1f", 0.5, 0.5, 0], ["Fe", "2s", 0.5, 0, 0.2521], ["Ni", "1h", 0.5, 0.5, 0.5]], "relaxed_in": "r²SCAN", "before_relaxation": {"source": "a calculated one from the Alexandria database", "space_group": "Pmmm", "cell": {"a": 3.114, "b": 4.476, "c": 8.934}, "sites": [["Hf", "1a", 0, 0, 0], ["Hf", "1c", 0, 0, 0.5], ["Hf", "2r", 0, 0.5, 0.2466], ["Fe", "1f", 0.5, 0.5, 0], ["Fe", "2s", 0.5, 0, 0.2488], ["Ni", "1h", 0.5, 0.5, 0.5]]}}, "notes_on_the_results": {"notes": ["The formation energy is relative to hcp Hf, ferromagnetic bcc Fe and ferromagnetic fcc Ni."]}, "run_times": {"relaxation_and_ground_state": ["The learned potential PET-OMat, first guess at the structure, which DFT may not use (8 atoms): 10 s on 4 vCPUs (AMD EPYC).", "Our DFT code, r²SCAN single point, 13 runs (8 atoms): from 13 s (378 k-points, light settings) to 37 s (288 k-points, spin-polarised, light settings) on 4 vCPUs (AMD EPYC), summing to 6.4 min.", "Our DFT code, r²SCAN single point, 22 runs (spin-polarised): from 19 s to 2.0 min (both of those: 16 atoms, 216 k-points, light settings) on 16 vCPUs (AMD EPYC), summing to 16 min.", "Our DFT code, r²SCAN relaxation, 7 runs (spin-polarised): from 21 s (8 atoms, 288 k-points, 5 steps) to 2.6 min (16 atoms, 192 k-points, 6 steps) on 16 vCPUs (AMD EPYC), summing to 5.8 min.", "Our DFT code, r²SCAN single point (16 atoms, 245 k-points, spin-polarised, light settings): 71 s on 16 vCPUs (AMD EPYC).", "Our DFT code, r²SCAN single point, 2 runs (8 atoms, spin-polarised, light settings): 72 s (288 k-points) and 1.8 min (336 k-points) on 4 vCPUs (AMD EPYC).", "Our DFT code, r²SCAN single point with band energies (8 atoms, 704 k-points, bands at 308 k-points, spin-polarised): 34 s on 16 vCPUs (AMD EPYC).", "Our DFT code, r²SCAN single point with density of states (8 atoms, 180 k-points, 1,440-point k-mesh for the density of states, spin-polarised): 21 s on 16 vCPUs (AMD EPYC).", "Our DFT code, r²SCAN+SOC single point with density of states (8 atoms, 180 k-points, 1,440-point k-mesh for the density of states): 56 s on 16 vCPUs (AMD EPYC).", "Together these used 7.4 vCPU-hours."]}}